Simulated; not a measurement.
{"formula": "BaSr4InAl5", "space_group": "P-6m2", "property": "electric field gradients and quadrupole couplings", "method": {"name": "r²SCAN", "program": "dft", "known_error": "In our tests on 74 crystals, none a known magnet or with a U, 83 quadrupole couplings lay typically 10% from the measured ones, but small ones can be far off, and in four salts with nearly degenerate d orbitals Fe's Mössbauer splittings were mostly 1.6 to 3 times too large."}, "notes": ["The gradients are for atoms at rest. Vzz is the tensor's principal value of largest size. A coupling is the size of eQVzz/h, for the isotope's tabulated quadrupole moment Q (Stone, IAEA, INDC(NDS)-0833, 2021). A site's number counts its element's sites in the structure's order.", "Spin–orbit coupling is left out, which can move the gradients at and beside In. In our tests it moved some heavy elements' by next to nothing, and Bi's in Bi₂Se₃ by over half.", "The gradients are those of the magnetic state, whose order, uneven filling of the orbitals or slight distortion can give a site a gradient or an asymmetry that the structure's symmetry forbids. Where it makes a site's atoms differ, the largest is given. An NQR line leaves out the hyperfine field of that order, which would split it."], "caution": "Some of these results are doubtful; see the notes after them.", "structure": {"cell": {"a": 5.894, "c": 11.037}, "sites": [["Ba", "1a", 0, 0, 0], ["Sr", "2h", "1/3", "2/3", 0.3329], ["Sr", "2i", "2/3", "1/3", 0.2003], ["In", "1c", "1/3", "2/3", 0], ["Al", "2g", 0, 0, 0.3132], ["Al", "3k", 0.8266, 0.1734, 0.5]], "relaxed_in": "r²SCAN", "starting_structure": "a calculated one from the Open Quantum Materials Database"}, "values": {"sites": {"Ba": {"Vzz_1e21_V_per_m2": -7.11, "asymmetry": 0.0, "isotope": "137Ba", "quadrupole_coupling_size_MHz": 40.5, "highest_NQR_line_MHz": 20.3}, "Sr1": {"Vzz_1e21_V_per_m2": 0.78, "asymmetry": 0.0, "isotope": "87Sr", "quadrupole_coupling_size_MHz": 5.75, "highest_NQR_line_MHz": 0.958}, "Sr2": {"Vzz_1e21_V_per_m2": -1.73, "asymmetry": 0.0, "isotope": "87Sr", "quadrupole_coupling_size_MHz": 12.7, "highest_NQR_line_MHz": 2.12}, "In": {"Vzz_1e21_V_per_m2": null}, "Al1": {"Vzz_1e21_V_per_m2": -0.8, "asymmetry": 0.0, "Vzz_axis": "along c", "isotope": "27Al", "quadrupole_coupling_size_MHz": 2.82, "highest_NQR_line_MHz": 0.847}, "Al2": {"Vzz_1e21_V_per_m2": -0.79, "asymmetry": 0.91, "Vzz_axis": "along c", "isotope": "27Al", "quadrupole_coupling_size_MHz": 2.79, "highest_NQR_line_MHz": 0.749}}}, "ground_state": {"method": "r²SCAN", "program": "dft", "energy_above_hull_meV_per_atom": 17, "magnetic_order": "ferromagnetic", "kind_of_order_is_decided_in_this_method": false}, "notes_on_the_results": {"notes": ["In 10²¹ V/m², Vzz comes out as −1.63 (asymmetry 0.00) at In. That isn't given as a value, since it changes much with the k-points.", "By Löwdin's projections, Al1's p orbital along the axis of Vzz holds 0.78 electrons, and the two across it 0.76 each on average; Al2's p orbital along the axis of Vzz holds 0.77 electrons, and the two across it 0.72 each on average. These counts move charge from anions to cations, so they compare only between sites with like neighbours, and to about 0.03 electron. In our tests an imbalance of under 0.2 electron followed the gradient poorly.", "At Ba, Sr1 and Sr2, a coarser mesh of k-points may change the gradient by up to a quarter, or by 0.04 × 10²¹ V/m² where it is small.", "Where the asymmetry is near 1, Vzz's sign and axis say little.", "The remaining notes are on the crystal's structure and ground state.", "The magnetic order is undecided, since the lowest states are too close to rank with confidence. DFT often gives a metal weak moments that the real one lacks, so this one's may not be real."]}, "run_times": {"this_property": ["r²SCAN single point with electric field gradients, 2 runs (11 atoms, spin-polarised): 47 s (405 k-points) and 65 s (726 k-points) on 16 vCPUs (AMD EPYC).", "r²SCAN single point (11 atoms, 486 k-points, spin-polarised): 63 s on 16 vCPUs (AMD EPYC).", "Together these used 47 vCPU-minutes."]}}